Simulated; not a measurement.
{"formula": "Ca3Ga2P4", "space_group": "C2/c", "property": "point defect", "of": {"defect": "P on Ga's site"}, "method": {"name": "r²SCAN supercell at one k-point, searched from several starting structures in PBEsol, corrected for its size, and set against HSE06's band edges", "program": "VASP 6.6.1, with our DFT code for the band edges and the permittivity, and pydefect 0.10.1 for the correction", "known_error": "This sort of defect wasn't checked systematically, but donors' levels deeper than 0.1 eV were 0.4 eV from measured ones on average, and anion vacancies' 0.6 eV; formation energies were 0.5 eV off for Schottky and Frenkel pairs, nearly all in halides, and a like calculation of neutral oxygen vacancies was 0.8 eV off."}, "notes": ["Charges from +2 to −2 were calculated, in a supercell of 54 atoms whose images lie 9.9 Å apart. There, at one mean-value k-point, away from Γ, VASP relaxed 17 defect structures with PBEsol, and then, with r²SCAN, the best at each charge that the defect held. A relaxation stops, often at its first step in the second functional, once it is predicted to gain under 4 meV more in the first or 8 meV in the second, and that gain is counted. One that runs out of steps may have up to 50 meV left. The size correction (after Kumagai and Oba) uses a static permittivity of 15 to 24 by axis.", "Only the nearest neighbours are listed, so longer bonds may be left out.", "The remaining notes are on the crystal's structure and ground state.", "The gap in r²SCAN is typically 20 to 30% too narrow, by our tests."], "values": {"host_band_gap_eV": 1.69, "stable_charges": [2, 0, -2], "further_charges_may_be_stable": true, "transition_levels": [{"charges": "+2/0", "above_valence_band_eV": 0.44, "below_conduction_band_eV": 1.24}, {"charges": "0/-2", "above_valence_band_eV": 1.13, "below_conduction_band_eV": 0.55}], "formation_energy_with_fermi_level_at_valence_band_top_eV": {"+2": 0.98, "+1": 1.47, "0": 1.86, "-1": 3.12, "-2": 4.13}, "formation_energy_with_fermi_level_in_mid_gap_eV": 1.86, "growth_for_these_energies": {"favours_the_defect": "most", "chemical_potentials_from_elements_at_0_K_eV": {"P": -0.59, "Ga": -0.46}, "in_equilibrium_with": ["solid GaP from the Materials Project", "solid Ca₅Ga₂P₆ (structure by analogy)"]}, "opposite_growth": {"chemical_potentials_from_elements_at_0_K_eV": {"P": -0.77, "Ga": -0.31}, "in_equilibrium_with": ["solid Ca₃GaP₃ (structure by analogy)", "solid CaGa₂P₂ from the Materials Project"], "adds_to_formation_energy_eV": 0.33}, "capture_of_a_carrier": {"charge_before": -2, "captures": "hole", "zero_phonon_line_eV": 1.01, "relaxation_energy_eV": 0.43, "mean_phonon_energy_meV": 26, "huang_rhys_factor": 16.5, "classical_barrier_to_nonradiative_capture_eV": 0.19, "emission_peak_if_radiative_eV": 0.58, "emission_width_at_300_K_eV": 0.37}}, "structure": {"cell": {"a": 12.619, "b": 9.851, "c": 6.454, "beta": 91.02}, "sites": [["Ca", "4e", 0, 0.1004, 0.25], ["Ca", "8f", 0.1215, 0.3728, 0.9759], ["Ga", "8f", 0.2026, 0.1213, 0.5918], ["P", "8f", 0.1141, 0.3279, 0.4785], ["P", "8f", 0.1539, 0.088, 0.9382]], "relaxed_in": "r²SCAN", "starting_structure": "a calculated one from the Materials Project"}, "ground_state": {"method": "r²SCAN", "program": "our DFT code", "energy_above_hull_meV_per_atom": 0, "magnetic_order": "none"}, "notes_on_the_results": {"notes": ["Aligned by the mean electrostatic potential, HSE06's valence-band top lies 0.22 eV below r²SCAN's, and its conduction-band bottom 0.15 eV above r²SCAN's, whose gap is 1.31 eV with the supercell's settings. Unless it is said below, a deep level stays put while those edges move, so its depth changes by that edge's shift.", "The level (+2/0) takes more than one electron at once, but there the charge +1 lies 0.05 eV higher, so near that a negative U isn't shown. The level (0/−2) takes more than one electron at once (negative U), and there the charge −1 lies 0.12 eV higher.", "At a charge of +2, it has 4 P at 2.18 to 2.22 Å, where Ga had 4 P at 2.35 to 2.43 Å. At a charge of 0, it has 3 P at 2.17 to 2.24 Å, where Ga had 4 P at 2.35 to 2.43 Å (of which 1 P is now 3.02 Å away), and lies 0.3 Å off the site. At a charge of −2, it has 2 P at 2.18 Å, where Ga had 4 P at 2.35 to 2.43 Å (of which 2 P are now 2.97 to 3.29 Å away), and lies 0.6 Å off the site.", "At a charge of −2 the defect can capture a hole from the valence-band top, which frees 1.01 eV. The atoms then move, by 4.1 amu^½ Å in mass-weighted distance, and give 0.43 eV to phonons, so the emission peaks at 0.58 eV. Of that relaxation, 0.10 eV is the correction for the cell's size, mostly for the ions' polarisation beyond it. The motion and its forces are only those within the cell. By the forces that set off that motion, the phonons' mean energy is 26 meV, and so the Huang–Rhys factor is 16. That makes the band 0.25 eV wide at half its height in the cold, and 0.37 eV at 300 K. The two states' parabolas cross 0.19 eV up, which is the classical barrier to capture without light. Any error in HSE06's gap passes into these energies. This capture is at the level (−1/−2), 1.01 eV above the valence-band top and 0.68 eV below the conduction-band bottom. That isn't among the levels above, since the state at a charge of −1 misses being stable by 0.12 eV where it comes nearest. In that state, with one unpaired electron and 55% of the atoms' spin on two P, it has 3 P at 2.18 to 2.54 Å, where Ga had 4 P at 2.35 to 2.43 Å (of which 1 P is now 3.15 Å away), and lies 0.4 Å off the site. Stiff modes rule the phonons' mean energy, so the Huang–Rhys factor is a lower bound. In our tests in GaN, this method's emission peaks were 0.15 to 0.9 eV too low."]}, "run_times": {"this_property": ["Our DFT code, r²SCAN single point (18 atoms, 24 k-points): 9 s on 4 vCPUs (AMD EPYC).", "Our DFT code, HSE06 single point with band energies (18 atoms, 50 k-points, bands at 3 k-points): 3.1 min on 32 vCPUs (AMD EPYC).", "Our DFT code, r²SCAN single point with band energies (18 atoms, 50 k-points, bands at 4 k-points): 15 s on 4 vCPUs (AMD EPYC).", "Our DFT code, r²SCAN DFPT Γ-point phonons, permittivity and Born charges with their ground state (18 atoms, 72 k-points, further k-points of its own for the field's response): 3.2 min on 16 vCPUs (AMD EPYC).", "pydefect, finite-size charge corrections, 18 runs: 2 to 3 s each on 4 vCPUs (Intel Xeon), summing to 37 s.", "Its runs, timed or not, include those on the perfect crystal, and any on an element, but not those behind its hull of competing phases."]}}